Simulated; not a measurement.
{"formula": "AuSn4", "space_group": "I4_1/a", "property": "electron–phonon coupling and superconductivity", "method": {"name": "An attempt at harmonic phonons and their coupling to the electrons by linear response in r²SCAN, without spin–orbit coupling", "program": "dft", "known_error": "In our tests, several metals that have been made had an imaginary phonon in PBEsol, and of the 48 that didn't, three had one in r²SCAN."}, "notes": ["The remaining notes are on the crystal's structure and ground state.", "r²SCAN puts grey tin, the reference for Sn, about 0.1 eV per atom too far below white tin, the metal (against the real difference in Mehl et al., arXiv:2010.07168). So a metal's formation energy can be about 0.1 eV too high for each Sn atom, as our fit to measured intermetallics also finds, with a wide scatter. That changes its energy above the hull only where elemental Sn is a competing phase."], "caution": "The crystal's structure or ground state is in some doubt; see the notes after the results.", "values": {"electron_phonon_coupling_lambda": null, "superconducting_temperature_K": null}, "structure": {"origin_choice": 2, "cell": {"a": 6.309, "c": 13.118}, "sites": [["Au", "4a", 0, 0.25, 0.125], ["Sn", "16f", 0.186, 0.0258, 0.7171]], "relaxed_in": "r²SCAN", "starting_structure": "a calculated one from the Alexandria database"}, "ground_state": {"method": "r²SCAN", "program": "dft", "energy_above_hull_meV_per_atom": 135, "magnetic_order": "none"}, "notes_on_the_results": {"notes": ["No value is given. In r²SCAN it has an imaginary harmonic phonon, of 2.9i meV at q = (0, 0, 1) in the reciprocal axes of the cell that is given. The crystal may distort, or be held by its atoms' own motion, or the functional may be wrong. A mode this small can also come from too few k-points. Over the two modes of that frequency, Sn has 91% of the atoms' mean square displacement. That displacement is 60% in the plane of a and b and 40% along c. Of the mean square motion between Sn and its nearest neighbours (Au and Sn), 2% is along the bonds and the rest across them. There were 2 runs, in which the phonons' mesh, the k-points and the Fermi surface's mesh stood for supercells of the following widths. At 13, 39 and 104 Å, a calculated phonon was imaginary, at 1.8i meV. At 18, 36 and 108 Å, a calculated phonon was imaginary, at 2.9i meV. For the linear response, the crystal was first relaxed again in r²SCAN, where its volume is 0.2% larger. Spin–orbit coupling is left out, which may matter with Au.", "The remaining notes are on the crystal's structure and ground state.", "Another structure of this formula, one from the Materials Project in space group Ccce, lies 48 meV per atom below the crystal."]}, "run_times": {"this_property": ["r²SCAN single point (10 atoms, 32 k-points): 7 s on 4 vCPUs (Intel Xeon).", "r²SCAN single point (10 atoms, 432 k-points): 8 s on 16 vCPUs (AMD EPYC).", "r²SCAN relaxation (10 atoms, 144 k-points, 8 steps): 16 s on 16 vCPUs (Intel Xeon).", "r²SCAN DFPT electron–phonon coupling with its ground state, Boltzmann resistivity and Eliashberg equations, completed despite an imaginary phonon (10 atoms, 243 k-points, 9-point q-mesh, 4,608-point fine k- and q-mesh): 1.8 h on 60 vCPUs (Intel Xeon).", "r²SCAN DFPT electron–phonon coupling with its ground state, Boltzmann resistivity and Eliashberg equations, stopped early after an imaginary phonon (10 atoms, 128 k-points, 16-point q-mesh): 4.6 min on 60 vCPUs (Intel Xeon).", "Together these used 112 vCPU-hours."]}}